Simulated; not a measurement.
{"formula": "LiGaBr3", "space_group": "P2_1/m", "property": "band gap under pressure", "method": {"name": "r²SCAN+rVV10, from cells of slightly less and more volume with the shape and atoms relaxed, at 0 K", "program": "dft", "known_error": "In our tests of r²SCAN on nine mostly stiff crystals without moments, the gap's dE/d ln V was on average 1.0 eV from the measured one and its dE/dP 7 meV per GPa, though a soft crystal's error per GPa can be many times that."}, "notes": ["The remaining notes are on the crystal's structure and ground state.", "The gap of a halide in r²SCAN+rVV10 is typically 25 to 35% too narrow, by our tests."], "caution": "Some of these results are doubtful; see the notes after them.", "values": {"gap_slope_with_pressure_meV_per_GPa": 34.4, "gap_slope_with_log_volume_eV": -0.63, "least_direct_gap_slope_with_log_volume_eV": -0.69, "hydrostatic_bulk_modulus_GPa": 18.2}, "structure": {"cell": {"a": 6.504, "b": 10.339, "c": 7.876, "beta": 92.88}, "sites": [["Li", "2a", 0, 0, 0], ["Li", "2d", 0.5, 0, 0.5], ["Ga", "2e", 0.0242, 0.25, 0.539], ["Ga", "2e", 0.1361, 0.25, 0.254], ["Br", "2e", 0.6597, 0.25, 0.5697], ["Br", "2e", 0.8625, 0.25, 0.0388], ["Br", "4f", 0.1695, 0.0669, 0.6917], ["Br", "4f", 0.3425, 0.069, 0.1802]], "relaxed_in": "r²SCAN+rVV10", "starting_structure": "a calculated one from the Materials Project"}, "ground_state": {"method": "r²SCAN+rVV10", "program": "dft", "energy_above_hull_meV_per_atom": 0, "band_gap_eV": 3.59, "magnetic_order": "none"}, "notes_on_the_results": {"notes": ["With 2% less and more volume (steps of 0.02 in ln V), and the shape and atoms relaxed, the pressure changes by +0.39 and −0.34 GPa, which is a bulk modulus of 18.2 GPa. Each 1% of volume changes a by 0.33%, b by 0.31% and c by 0.37%, and the angles too.", "The r²SCAN+rVV10 gap changes by +14 meV when squeezed and by −11 meV when stretched, so dE/d ln V is −0.63 eV and dE/dP is 34.4 meV per GPa.", "The least direct gap changes by +15 meV when squeezed and by −12 meV when stretched, so its dE/d ln V is −0.69 eV and its dE/dP is 38.2 meV per GPa.", "A slope of under 1 eV in the volume is within the method's error, so even its sign is unsure."]}, "run_times": {"this_property": ["r²SCAN+rVV10 relaxation in a fixed cell, 7 runs (20 atoms, 72 k-points): from 13 s (1 step) to 31 s (5 steps) on 16 vCPUs (AMD EPYC), summing to 2.5 min.", "r²SCAN+rVV10 single point with band energies, 3 runs (20 atoms, 24 k-points, bands at 41 k-points): 11 to 13 s each on 16 vCPUs (AMD EPYC), summing to 36 s.", "Together these used 49 vCPU-minutes."]}}